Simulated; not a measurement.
{"formula": "Zr6AgC4", "space_group": "Cmcm", "property": "optical response and colour of a metal", "method": {"name": "r²SCAN", "program": "dft", "known_error": "In our tests on 21 metals, its reflectance near 633 nm missed the measured one by 4 percentage points in the median, but by 19 to 28 in copper, TiN and AuAl₂, and in an earlier test by 38 in VN."}, "notes": ["The spectrum is that of independent particles, without local fields or spin–orbit coupling. The free electrons' damping isn't calculated, but taken as 0.1 eV. The transitions between bands are smeared by 0.1 eV, and their lifetimes, which would smooth peaks and dips, are left out.", "A reflectance is a flat surface's at normal incidence, and the colour is that of its mirror reflection in daylight. They and ε are means over polarisations. The film is free-standing and has that mean ε, and the sunlight is AM1.5G. The sphere is far smaller than the wavelength, and a value for a range is a mean over photon energy.", "The lowest plasmon is taken as the first energy at which ε₁ rises through zero with an ε₂ under 2, or under 5 if that zero is sharp. The strongest peak of energy loss can lie far higher. Over 8 eV ε₁ often grazes zero, so the plasmon can be many eV wide, and another zero could have counted. Its energy hasn't been tested against measurement."], "values": {"unscreened_plasma_energy_of_free_electrons_eV": 2.36, "least_unscreened_plasma_energy_over_polarisations_eV": 1.63, "polarisation_of_plasmon_and_onset": "along a", "lowest_plasmon_eV": 16.18, "interband_onset_eV": null, "reflectance_percent": {"450 nm": 42, "550 nm": 41, "633 nm": 44, "650 nm": 44}, "permittivity_at_633_nm": {"ε1": 3.9, "ε2": 13}, "interband_ε2": {"0.5 eV": 61, "0.75 eV": 43, "1 eV": 32, "1.25 eV": 22, "1.5 eV": 14, "2 eV": 13, "3 eV": 12, "5 eV": 9.0}, "colour_CIELAB": {"L*": 70, "a*": 2, "b*": 0, "C*": 2}, "sunlight_absorbed_by_an_opaque_piece_percent": 50, "daylight_through_a_10_nm_film_percent": 34, "width_of_hyperbolic_range_eV": 0.0, "absorption_of_a_small_sphere_in_water_um2_per_um3": {"400 to 700 nm": 15, "700 to 1350 nm": 7.5}, "mean_interband_ε2_from_800_to_2500_nm": 32}, "structure": {"cell": {"a": 3.38, "b": 11.279, "c": 17.851}, "sites": [["Zr", "4a", 0, 0, 0], ["Zr", "4c", 0, 0.1464, 0.25], ["Zr", "8f", 0, 0.2754, 0.5769], ["Zr", "8f", 0, 0.463, 0.1483], ["Ag", "4c", 0, 0.839, 0.25], ["C", "8f", 0, 0.0892, 0.1217], ["C", "8f", 0, 0.3609, 0.0392]], "relaxed_in": "r²SCAN", "starting_structure": "a calculated one from the Alexandria database"}, "ground_state": {"method": "r²SCAN", "program": "dft", "energy_above_hull_meV_per_atom": 32, "magnetic_order": "none"}, "notes_on_the_results": {"notes": ["The free electrons' plasma energy is 2.36 eV (2.9 along a, 2.4 along b and 1.6 along c). The plasmon is given for light polarised along a, where the crystal conducts best. That polarisation's ε₁ first rises through zero at 1.70 eV, but with an ε₂ of 13 that is too damped to count as a plasmon. The lowest zero that is sharp, or has little loss, is the plasmon at 16.18 eV.", "For light polarised along a, the ε₂ of the transitions between bands is already over 1 at 0.3 eV, the lowest energy that is looked at, so no onset is given. A clear window, in which it stays under 1 just above the plasmon, is looked for only where the plasmon lies under 5 eV.", "At 633 nm, depending on the polarisation, it reflects 45% along a, 42% along b and 44% along c, a contrast of 3 points.", "The absorption of a small sphere of it in water has no strong, clear peak between 0.5 and 5 eV, but rises to 48 μm² per μm³ by 5 eV. The sphere's plasmon needs ε₁ near −3.5 and a small ε₂.", "From 0.3 eV, the lowest energy that is looked at, to 0.99 eV, ε₁ is negative for one polarisation and positive for another, and that is the widest of several such stretches. But to count as hyperbolic it has to be larger in size than ε₂ in both, and no such range is 0.05 eV wide. Within that stretch it comes nearest at 0.61 eV, where ε is −23 + 47i along a, −12 + 66i along b and 18 + 39i along c."]}, "run_times": {"this_property": ["r²SCAN single point with independent-particle optics (22 atoms, 216 k-points, 108-point k-mesh for the optics, 273 bands, k·p interpolation between the k-points): 2.7 min on 16 vCPUs (Intel Xeon)."]}}